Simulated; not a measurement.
{"formula": "GeTa3(PO4)6", "space_group": "R3", "property": "electric field gradients and quadrupole couplings", "method": {"name": "r²SCAN", "program": "dft", "known_error": "In our tests on 74 crystals, none a known magnet or with a U, 83 quadrupole couplings lay typically 10% from the measured ones, but small ones can be far off, and in four salts with nearly degenerate d orbitals Fe's Mössbauer splittings were mostly 1.6 to 3 times too large."}, "notes": ["The gradients are for atoms at rest. Vzz is the tensor's principal value of largest size. A coupling is the size of eQVzz/h, for the isotope's tabulated quadrupole moment Q (Stone, IAEA, INDC(NDS)-0833, 2021). A site's number counts its element's sites in the structure's order.", "Spin–orbit coupling is left out, which can move the gradients at and beside Ta. In our tests it moved some heavy elements' by next to nothing, and Bi's in Bi₂Se₃ by over half.", "The gradients are those of the magnetic state, whose order, uneven filling of the orbitals or slight distortion can give a site a gradient or an asymmetry that the structure's symmetry forbids. Where it makes a site's atoms differ, the largest is given. An NQR line leaves out the hyperfine field of that order, which would split it.", "The remaining notes are on the crystal's structure and ground state.", "The magnetic orders were compared without spin–orbit coupling, which is strong on Ta, and can change which is lowest.", "r²SCAN can choose the wrong magnetic order, or give one to a crystal that really has none."], "caution": "Some of these results are doubtful; see the notes after them.", "structure": {"cell": {"a": 8.588, "c": 21.866}, "sites": [["Ge", "3a", 0, 0, -0.0011], ["Ta", "3a", 0, 0, 0.2154], ["Ta", "3a", 0, 0, 0.4975], ["Ta", "3a", 0, 0, 0.712], ["P", "9b", 0.0097, 0.7293, 0.1015], ["P", "9b", 0.0154, 0.2994, 0.6067], ["O", "9b", -0.0057, 0.1881, 0.2636], ["O", "9b", 0.0286, 0.2033, 0.5491], ["O", "9b", 0.049, 0.8307, 0.76], ["O", "9b", 0.0605, 0.8574, 0.0473], ["O", "9b", 0.1646, 0.6918, 0.1106], ["O", "9b", 0.1595, 0.4557, 0.328], ["O", "9b", 0.1561, 0.6746, 0.8274], ["O", "9b", 0.1942, 0.4711, 0.6146]], "relaxed_in": "r²SCAN", "starting_structure": "a guess, made by putting other elements into another crystal's structure, and relaxing or resizing it with learned potentials"}, "values": {"sites": {"Ge": {"Vzz_1e21_V_per_m2": 0.178, "asymmetry": 0.0, "isotope": "73Ge", "quadrupole_coupling_size_MHz": 0.842, "highest_NQR_line_MHz": 0.14}, "Ta1": {"Vzz_1e21_V_per_m2": 2.94, "asymmetry": 0.0, "isotope": "181Ta", "quadrupole_coupling_size_MHz": 225, "highest_NQR_line_MHz": 48.2}, "Ta2": {"Vzz_1e21_V_per_m2": -8.23, "asymmetry": 0.0, "isotope": "181Ta", "quadrupole_coupling_size_MHz": 631, "highest_NQR_line_MHz": 135}, "Ta3": {"Vzz_1e21_V_per_m2": -9.97, "asymmetry": 0.0, "isotope": "181Ta", "quadrupole_coupling_size_MHz": 764, "highest_NQR_line_MHz": 164}, "P1": {"Vzz_1e21_V_per_m2": 1.44, "asymmetry": 0.23}, "P2": {"Vzz_1e21_V_per_m2": 1.58, "asymmetry": 0.9}, "O1": {"Vzz_1e21_V_per_m2": 9.77, "asymmetry": 0.1, "Vzz_axis": "towards a neighbouring P", "isotope": "17O", "quadrupole_coupling_size_MHz": 6.05, "highest_NQR_line_MHz": 1.81}, "O2": {"Vzz_1e21_V_per_m2": 10.1, "asymmetry": 0.03, "Vzz_axis": "towards a neighbouring P", "isotope": "17O", "quadrupole_coupling_size_MHz": 6.24, "highest_NQR_line_MHz": 1.87}, "O3": {"Vzz_1e21_V_per_m2": 9.95, "asymmetry": 0.08, "Vzz_axis": "towards a neighbouring P", "isotope": "17O", "quadrupole_coupling_size_MHz": 6.16, "highest_NQR_line_MHz": 1.85}, "O4": {"Vzz_1e21_V_per_m2": 12.8, "asymmetry": 0.19, "Vzz_axis": "at 13° to its shortest bond (to P)", "isotope": "17O", "quadrupole_coupling_size_MHz": 7.91, "highest_NQR_line_MHz": 2.36}, "O5": {"Vzz_1e21_V_per_m2": 9.75, "asymmetry": 0.04, "Vzz_axis": "towards a neighbouring P", "isotope": "17O", "quadrupole_coupling_size_MHz": 6.04, "highest_NQR_line_MHz": 1.81}, "O6": {"Vzz_1e21_V_per_m2": 9.74, "asymmetry": 0.12, "Vzz_axis": "towards a neighbouring P", "isotope": "17O", "quadrupole_coupling_size_MHz": 6.03, "highest_NQR_line_MHz": 1.8}, "O7": {"Vzz_1e21_V_per_m2": 9.99, "asymmetry": 0.11, "Vzz_axis": "towards a neighbouring P", "isotope": "17O", "quadrupole_coupling_size_MHz": 6.18, "highest_NQR_line_MHz": 1.85}, "O8": {"Vzz_1e21_V_per_m2": 13.1, "asymmetry": 0.2, "Vzz_axis": "at 14° to its shortest bond (to P)", "isotope": "17O", "quadrupole_coupling_size_MHz": 8.11, "highest_NQR_line_MHz": 2.41}}}, "ground_state": {"method": "r²SCAN", "program": "dft", "energy_above_hull_meV_per_atom": 7, "magnetic_order": "ferromagnetic"}, "notes_on_the_results": {"notes": ["By Löwdin's projections, O2's p orbital along the axis of Vzz holds 1.54 electrons, and the two across it 1.77 each on average; O4's p orbital along the axis of Vzz holds 1.50 electrons, and the two across it 1.81 each on average; O8's p orbital along the axis of Vzz holds 1.49 electrons, and the two across it 1.81 each on average. These counts move charge from anions to cations, so they compare only between sites with like neighbours, and to about 0.03 electron. In our tests such counts followed large changes of a gradient, but not always those of about 10%.", "Where the asymmetry is near 1, Vzz's sign and axis say little.", "The remaining notes are on the crystal's structure and ground state.", "Without a U, the gap in r²SCAN of a compound with moments on an open d shell can be several times too narrow."]}, "run_times": {"this_property": ["r²SCAN single point with electric field gradients (34 atoms, 98 k-points, spin-polarised): 70 s on 16 vCPUs (AMD EPYC).", "r²SCAN single point (34 atoms, 98 k-points, spin-polarised): 68 s on 16 vCPUs (AMD EPYC).", "Together these used 37 vCPU-minutes."]}}